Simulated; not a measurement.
{"formula": "MoRu2", "space_group": "C2/m", "property": "Bader charges", "method": {"name": "r²SCAN, with Bader's analysis of the density", "program": "our DFT code", "known_error": "In our tests on over 100 crystals, our DFT code's and VASP's mean charges of an element differed by 0.01 e in the median, and by about 0.3 e at most, in perchlorates, where our DFT code's match a calculation with all the electrons."}, "notes": ["A Bader charge is not an oxidation state: in a salt it's usually smaller, and in an alloy it also counts how the atoms share the space.", "Our own script averages the atoms' charges, and gives any maximum of the density on a bond between two like atoms of a non-metal or metalloid to those atoms.", "Electrons between the atoms, as in an electride, count as an atom's unless the density has a maximum there."], "values": {"mean_charges_e": {"Mo": 0.65, "Ru": -0.32}, "mean_basin_volumes_Å3": {"Mo": 13.3, "Ru": 14.7}}, "structure": {"cell": {"a": 9.966, "b": 2.728, "c": 6.459, "beta": 104.04}, "sites": [["Mo", "4i", 0.0326, 0, 0.2999], ["Ru", "4i", 0.3037, 0, 0.3636], ["Ru", "4i", 0.3572, 0, 0.975]], "relaxed_in": "r²SCAN", "starting_structure": "a calculated one from the Alexandria database"}, "ground_state": {"method": "r²SCAN", "program": "our DFT code", "energy_above_hull_meV_per_atom": 53, "magnetic_order": "none"}, "run_times": {"this_property": ["Our DFT code, r²SCAN single point with Bader charges (6 atoms, 1,120 k-points): 18 s on 4 vCPUs (AMD EPYC)."]}}